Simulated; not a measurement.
{"formula": "La2Cu4SnGe3", "space_group": "P-4m2", "property": "plasma frequency and Fermi velocity", "method": {"name": "r²SCAN", "program": "The DFT code and BoltzTraP2 26.3.1", "known_error": "In our tests on 28 metals, its plasma frequencies missed the measured ones by 13% in the median and were mostly too high, most of all in the magnets Fe and FeSn, at 1.7 and 2.6 times the measured."}, "notes": ["BoltzTraP2 interpolated the bands from 4720 irreducible k-points. The sums over the Fermi surface are at 300 K, without spin–orbit coupling. The plasma frequency is Drude's, unscreened. All electrons are taken to have one mean free path λ, which isn't calculated. Correlations that make electrons heavier are left out."], "values": {"plasma_frequency_eV": 4.38, "rms_fermi_velocity_1e5_m_per_s": 6.2, "resistivity_times_mean_free_path_1e-16_ohm_m2": 16.9, "lowest_plasma_frequency_eV": 3.48, "highest_plasma_frequency_eV": 4.76, "resistivity_times_mean_free_path_along_best_axis_1e-16_ohm_m2": 14.3, "resistivity_times_mean_free_path_along_worst_axis_1e-16_ohm_m2": 26.0}, "structure": {"cell": {"a": 4.293, "c": 10.259}, "sites": [["La", "2g", 0, 0.5, 0.2334], ["Cu", "1a", 0, 0, 0], ["Cu", "1b", 0.5, 0.5, 0], ["Cu", "2g", 0, 0.5, 0.6417], ["Sn", "1c", 0.5, 0.5, 0.5], ["Ge", "1d", 0, 0, 0.5], ["Ge", "2g", 0, 0.5, 0.877]], "relaxed_in": "r²SCAN", "starting_structure": "a calculated one from the Alexandria database"}, "ground_state": {"method": "r²SCAN", "program": "dft", "energy_above_hull_meV_per_atom": 33, "magnetic_order": "none"}, "notes_on_the_results": {"notes": ["The plasma frequency is 4.76 eV in the ab plane and 3.48 along c, with a root mean square of 4.38. On their own k-mesh, these sums have 0.36 states per eV and atom at the Fermi level.", "The resistivity times λ is 14.3 × 10⁻¹⁶ Ω m² in the ab plane and 26.0 along c, with a harmonic mean of 16.9."]}, "run_times": {"this_property": ["r²SCAN single point with band energies (10 atoms, 256 k-points, bands at 50 k-points): 28 s on 4 vCPUs (AMD EPYC).", "r²SCAN single point with band energies, 14 runs (10 atoms, 256 k-points): from 16 s (bands at 126 k-points) to 59 s (bands at 1,180 k-points) on 16 vCPUs (AMD EPYC), summing to 9.7 min.", "BoltzTraP2, band interpolation and Boltzmann transport, 5 runs (10 atoms, 5 bands): from 5 s (50 irreducible k-points) to 22 s (1,768 irreducible k-points) on 4 vCPUs (Intel Xeon), summing to 46 s.", "BoltzTraP2, band interpolation and Boltzmann transport (10 atoms, 5 bands, 4,720 irreducible k-points): 2.2 min on 32 vCPUs (AMD EPYC).", "Together these used 3.8 vCPU-hours."]}}